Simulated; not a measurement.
{"formula": "Ca4Ni3C5", "space_group": "C2/m", "property": "surface energy and work function", "of": {"face": "(0 1 0)", "termination": "Ca4Ni3C5, with Ca4Ni3C5 at 1.87 Å beneath it as cut"}, "method": {"name": "r²SCAN on a slab", "program": "dft", "known_error": "In our r²SCAN tests, work functions were 0.2 eV too low on average and up to 0.7 (37 faces of 16 crystals), and five elements' mean surface energies within 21% of measurement; compounds' are untested."}, "notes": ["The slab has no spin, so any moment that Ni would take up at the face is left out.", "The surface stress is rough: in our test on one face of a metal, it went from 0.8 to 1.9 N/m with the mesh and the thickness.", "The cut breaks 16.1 Ca–C (2.56 to 2.78 Å), 4.0 Ni–Ni (2.61 Å) and 2.0 Ni–C (1.87 Å) bonds per nm², for the two new faces together.", "The slab is bare and stoichiometric. A learned potential (PET-OMat) chose its cut and starting positions, from which r²SCAN relaxed it. A reconstruction may have been missed, and no other thickness was tried."], "structure": {"cell": {"a": 11.049, "b": 3.744, "c": 9.743, "beta": 112.56}, "sites": [["Ca", "4i", 0.1001, 0, 0.3983], ["Ca", "4i", 0.2555, 0, 0.8368], ["Ni", "2a", 0, 0, 0], ["Ni", "4i", 0.4589, 0, 0.163], ["C", "2b", 0, 0.5, 0], ["C", "4i", 0.3277, 0, 0.3888], ["C", "4i", 0.3983, 0, 0.3095]], "relaxed_in": "r²SCAN", "starting_structure": "a calculated one from the Materials Project", "slab": {"atoms": 72, "thickness_A": 11.2, "surface_cell": {"a": 9.74, "b": 11.05, "gamma": 112.6}}}, "values": {"surface_energy_J_per_m2": 1.36, "work_function_eV": 3.42, "tensile_surface_stress_averaged_over_directions_N_per_m": 0.1, "outer_atoms_move_out_from_slab_middle_A": {"Ca": {"least": -0.01, "greatest": 0.16}, "Ni": -0.08, "C": {"least": -0.29, "greatest": -0.04}}}, "ground_state": {"method": "r²SCAN", "program": "dft", "energy_above_hull_meV_per_atom": 0, "magnetic_order": "none"}, "run_times": {"this_property": ["The learned potential PET-OMat, first guess at the structure, which DFT may not use (12 atoms): 9 s on 4 vCPUs (Intel Xeon).", "The learned potential PET-OMat, screening and relaxations of candidate slabs, 3 runs (at most 112 atoms): from 77 s (1 face) to 8.7 min (13 faces) on 16 vCPUs, summing to 11 min.", "r²SCAN relaxation in a fixed cell, 3 runs (cell with vacuum, 6 steps): from 34 s (24 atoms, 100 k-points) to 2.1 min (72 atoms, 16 k-points) on 16 vCPUs (AMD EPYC), summing to 3.7 min.", "r²SCAN single point, 6 runs: from 37 s (12 atoms, 1,170 k-points) to 1.9 min (72 atoms, 30 k-points, cell with vacuum) on 16 vCPUs (AMD EPYC), summing to 6.1 min.", "Together these used 5.6 vCPU-hours.", "These runs were for 3 cuts of its faces together."]}}